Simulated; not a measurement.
{"formula": "Na3AlB4O9", "space_group": "P2_1/m", "property": "electric field gradients and quadrupole couplings", "method": {"name": "r²SCAN", "program": "dft", "known_error": "In our tests on 74 crystals, 83 quadrupole couplings of various elements lay typically 10% from the measured ones, and within 25% four times in five, though small ones can be far off."}, "notes": ["The gradients are for atoms at rest. Vzz is the tensor's principal value of largest size. A coupling is the size of eQVzz/h, for the isotope's tabulated quadrupole moment Q (Stone, IAEA, INDC(NDS)-0833, 2021). A site's number counts its element's sites in the structure's order.", "The remaining notes are on the crystal's structure and ground state.", "The gap in r²SCAN is typically 20 to 30% too narrow, by our tests."], "caution": "Some of these results are doubtful; see the notes after them.", "values": {"sites": {"Na1": {"Vzz_1e21_V_per_m2": -2.19, "asymmetry": 0.18, "isotope": "23Na", "quadrupole_coupling_size_MHz": 5.51, "highest_NQR_line_MHz": 2.77}, "Na2": {"Vzz_1e21_V_per_m2": 0.5, "asymmetry": 0.69, "isotope": "23Na", "quadrupole_coupling_size_MHz": 1.26, "highest_NQR_line_MHz": 0.677}, "Al": {"Vzz_1e21_V_per_m2": -1.05, "asymmetry": 0.61, "Vzz_axis": "along c (towards a neighbouring O)", "isotope": "27Al", "quadrupole_coupling_size_MHz": 3.71, "highest_NQR_line_MHz": 1.05}, "B1": {"Vzz_1e21_V_per_m2": -0.57, "asymmetry": 0.42, "isotope": "11B", "quadrupole_coupling_size_MHz": 0.558, "highest_NQR_line_MHz": 0.287}, "B2": {"Vzz_1e21_V_per_m2": -0.8, "asymmetry": 0.7, "isotope": "11B", "quadrupole_coupling_size_MHz": 0.784, "highest_NQR_line_MHz": 0.422}, "B3": {"Vzz_1e21_V_per_m2": 2.64, "asymmetry": 0.06, "isotope": "11B", "quadrupole_coupling_size_MHz": 2.59, "highest_NQR_line_MHz": 1.29}, "O1": {"Vzz_1e21_V_per_m2": 7.02, "asymmetry": 0.28, "isotope": "17O", "quadrupole_coupling_size_MHz": 4.34, "highest_NQR_line_MHz": 1.28}, "O2": {"Vzz_1e21_V_per_m2": 8.19, "asymmetry": 0.94, "isotope": "17O", "quadrupole_coupling_size_MHz": 5.07, "highest_NQR_line_MHz": 1.35}, "O3": {"Vzz_1e21_V_per_m2": 7.22, "asymmetry": 0.27, "isotope": "17O", "quadrupole_coupling_size_MHz": 4.47, "highest_NQR_line_MHz": 1.32}, "O4": {"Vzz_1e21_V_per_m2": -6.42, "asymmetry": 0.99, "isotope": "17O", "quadrupole_coupling_size_MHz": 3.97, "highest_NQR_line_MHz": 1.05}, "O5": {"Vzz_1e21_V_per_m2": 7.54, "asymmetry": 0.18, "isotope": "17O", "quadrupole_coupling_size_MHz": 4.67, "highest_NQR_line_MHz": 1.39}, "O6": {"Vzz_1e21_V_per_m2": 7.82, "asymmetry": 0.05, "isotope": "17O", "quadrupole_coupling_size_MHz": 4.84, "highest_NQR_line_MHz": 1.45}}}, "structure": {"cell": {"a": 6.155, "b": 8.658, "c": 6.793, "beta": 99.34}, "sites": [["Na", "2e", 0.0726, 0.25, 0.007], ["Na", "4f", 0.2527, 0.5338, 0.3182], ["Al", "2e", 0.2857, 0.25, 0.6397], ["B", "2e", 0.4863, 0.25, 0.291], ["B", "2e", 0.6155, 0.25, 0.9766], ["B", "4f", 0.2532, 0.5431, 0.7775], ["O", "2e", 0.289, 0.25, 0.3824], ["O", "2e", 0.4294, 0.25, 0.0772], ["O", "2e", 0.5588, 0.25, 0.7643], ["O", "4f", 0.1393, 0.0909, 0.7202], ["O", "4f", 0.2384, 0.6097, 0.9583], ["O", "4f", 0.378, 0.6079, 0.6481]], "relaxed_in": "r²SCAN", "starting_structure": "a guess, made by putting other elements into another crystal's structure, and relaxing or resizing it with learned potentials"}, "ground_state": {"method": "r²SCAN", "program": "dft", "energy_above_hull_meV_per_atom": 0, "magnetic_order": "none"}, "notes_on_the_results": {"notes": ["By Löwdin's projections, Al's p orbital along the axis of Vzz holds 0.40 electrons, and the two across it 0.39 each on average. These counts move charge from anions to cations, so they compare only between sites with like neighbours, and to about 0.03 electron. In our tests an imbalance of under 0.2 electron followed the gradient poorly.", "Where the asymmetry is near 1, Vzz's sign and axis say little."]}, "run_times": {"this_property": ["r²SCAN single point with electric field gradients (34 atoms, 108 k-points): 13 s on 16 vCPUs (Intel Xeon).", "r²SCAN single point (34 atoms, 108 k-points): 22 s on 16 vCPUs (Intel Xeon).", "Together these used 9.3 vCPU-minutes."]}}